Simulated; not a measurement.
{"formula": "K3Ag2PbF9", "space_group": "P-3m1", "property": "magnetic ground state among collinear orders", "method": {"name": "r²SCAN", "program": "dft", "known_error": "On oxides and halides that come out as metals without a U in our tests, it told rightly whether a magnet has a net moment or is an antiferromagnet in 25 of 44, and gave moments to 32 of 38 that have no magnetic order. Its competing phases and elements may have used any of our builds. Put on one zero, their energies agreed within 0.13 meV per atom in nine of ten, but about one magnetic run in fifty ended in another state."}, "notes": ["The moments are spins alone, and a site's is that within a sphere whose radius is about 0.4 of its atom's shortest bond.", "A label such as F1 counts that element's sites, in the structure's order.", "The values with spin–orbit coupling rest on a further run, with no atom moved and the spins started along c. All the others leave it out.", "Without a U, r²SCAN can turn an insulating oxide or halide with moments into a metal.", "r²SCAN can give a metal moments that are too large, or that the real one lacks, and can choose the wrong order."], "caution": "Some of these results are doubtful; see the notes after them.", "structure": {"cell": {"a": 6.222, "c": 8.007}, "sites": [["K", "1a", 0, 0, 0], ["K", "2d", "1/3", "2/3", 0.2573], ["Ag", "2d", "1/3", "2/3", 0.8316], ["Pb", "1b", 0, 0, 0.5], ["F", "3e", 0.5, 0, 0], ["F", "6i", 0.1614, 0.8386, 0.6732]], "relaxed_in": "r²SCAN", "starting_structure": "a calculated one from the Alexandria database"}, "values": {"magnetic_order": "antiferromagnetic", "kind_of_order_is_decided_in_this_method": false, "net_moment_μB_per_formula_unit": 0.0, "site_moments_μB": {"Ag": [0.2, -0.2], "F1": [0.05, -0.05]}, "with_spin_orbit": {"sizes_of_spin_moments_μB": {"Ag": 0.21}}, "without_it_on_the_same_k_points": {"sizes_of_spin_moments_μB": {"Ag": 0.21}}, "list_of_orders": [{"order": "the ground state's order (spins opposed in all of the Ag–Ag pairs at 6.41 Å)", "energy_meV_per_magnetic_atom": -1.3}, {"order": "parallel spins (0.1 μB on Ag)", "energy_meV_per_magnetic_atom": 0}, {"order": "no moments", "energy_meV_per_magnetic_atom": 8.8}]}, "ground_state": {"method": "r²SCAN", "program": "dft", "energy_above_hull_meV_per_atom": 66}, "notes_on_the_results": {"notes": ["By their coarse meshes of k-points, the list's energies can be several meV off.", "The magnetic order is undecided, since the lowest states are too close to rank with confidence. One of them has a net moment of 0.5 μB per formula unit, and the values are for another. Spins are parallel out to 6.22 Å, and opposed in all of the Ag–Ag pairs at 6.41 Å and in none at 7.67 Å. The spins form (001) layers 2.7 to 5.3 Å apart, two up and two down. The pairs that F bridges at over 140° are Ag–F–Ag at 4.49 Å (180°), all parallel.", "This is the lowest state found from nine collinear starts. The list's distances and energies, per Ag, are from rougher runs with fewer k-points, on the structure relaxed from parallel spins. With the full k-points, and relaxed only where that promised a gain, this state lies 2.7 meV per Ag below parallel spins. Relaxing this order promised next to no gain, so its structure is the one to which the parallel start relaxed."]}}